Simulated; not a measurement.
{"formula": "NH4TlCl4", "space_group": "I4_1/a", "property": "relaxed structure and formation energy", "method": {"name": "r²SCAN+rVV10", "program": "dft", "known_error": "On molecular and organic crystals with hydrogen in our tests, none with a Hubbard U, it put 14 formation energies 0.1 eV per atom below their measured enthalpies, and made volumes 5% too small, on average. Its competing phases and elements may have used any of our builds. Put on one zero, their energies agreed within 0.13 meV per atom in nine of ten, but about one magnetic run in fifty ended in another state."}, "notes": ["DFT took every step of the relaxation. No distortion of lower symmetry was looked for, except any that an order of spins or orbitals brings, so the crystal may be unstable against one.", "The values with spin–orbit coupling rest on a further run, with no atom moved. All the others leave it out.", "The hull is built from a list of measured and predicted phases of these elements, in the same method. Most of those were relaxed by a learned potential and then loosely by DFT, which in a few left the potential's cell as it was.", "Without spin–orbit coupling, which lowers free atoms of Tl, Pb, Bi and Po, the cohesive energy is too high.", "The formation energy leaves out zero-point energy, which matters with so much hydrogen, and in our tests those of compounds rich in N–H bonds lay 0.06 to 0.19 eV per atom below their measured enthalpies.", "The cohesive energy is relative to free atoms, and not to free molecules.", "The formation energy is relative to hcp Tl, N₂ molecules, H₂ molecules and Cl₂ molecules.", "Our list of phases has no other structure of this formula, so none was compared.", "In a crystal of molecules, the gap in r²SCAN+rVV10 was typically 35 to 45% narrower than by G₀W₀ in our tests."], "caution": "Some of these results are doubtful; see the notes after them.", "values": {"formation_energy_eV_per_atom": -0.804, "energy_above_hull_meV_per_atom": 0, "cohesive_energy_eV_per_atom": 2.98, "band_gap_eV": 2.79, "gap_is_direct": true, "least_direct_gap_eV": 2.79, "density_g_per_cm3": 3.27, "volume_Å3_per_atom": 18.49, "magnetic_order": "none", "formation_energy_with_spin_orbit_eV_per_atom": -0.798, "band_gap_with_spin_orbit_eV": 2.78, "least_direct_gap_with_spin_orbit_eV": 2.78, "dimensions_of_bonding": 0, "is_polar": false, "nearest_neighbours_Å": {"N–H": 1.03, "H–Cl": 2.31, "Tl–Cl": 2.46}, "neighbours": {"Tl": "4 Cl at 2.46 Å [TlCl₄ tetrahedron, angles 106 to 116°]", "N": "4 H at 1.03 Å", "H": "1 N at 1.03 Å, facing 1 Cl at 2.31 Å (N–H···Cl 160°)", "Cl": "1 H at 2.31 Å (bonded to another atom) and 1 Tl at 2.46 Å"}, "lowest_mixture_of_other_formulas": [{"formula": "NH4Cl", "space_group": "P-43m", "share_of_atoms": 0.6, "formation_energy_eV_per_atom": -0.706, "structure_is_from": "the Materials Project"}, {"formula": "TlCl3", "space_group": "C2/m", "share_of_atoms": 0.4, "formation_energy_eV_per_atom": -0.939, "structure_is_from": "the Materials Project"}], "energy_above_that_mixture_meV_per_atom": -5}, "measured": ["Measured at an unlisted temperature: a = 7.005 Å and c = 15.672 Å (Zeitschrift für Naturforschung B 34, 1512, 1979; COD 7221387). The relaxed volume is 3.8% smaller. In the measured cell, the relaxed fractional coordinates put every atom but H within 0.17 Å of its measured place, and every H within 0.55 Å. A measured place of H is often rough, above all where it was found with X-rays, which hardly see H and put it too near the atom that it is bonded to.", "Measured: volume 19.23 Å³/atom (diffraction)."], "structure": {"origin_choice": 2, "cell": {"a": 7.06, "c": 14.838}, "sites": [["Tl", "4a", 0, 0.25, 0.125], ["N", "4b", 0, 0.25, 0.625], ["H", "16f", -0.0471, 0.1415, 0.6651], ["Cl", "16f", 0.1779, 0.0133, 0.2126]], "relaxed_in": "r²SCAN+rVV10", "before_relaxation": {"source": "a measured one from the Crystallography Open Database", "space_group": "I4_1/a", "origin_choice": 2, "cell": {"a": 7.005, "c": 15.672}, "sites": [["Tl", "4a", 0, 0.25, 0.125], ["N", "4b", 0, 0.25, 0.625], ["H", "16f", 0.03, 0.135, 0.665], ["Cl", "16f", 0.1545, 0.0084, 0.2108]]}}, "notes_on_the_results": {"notes": ["The strongest bonds, judged by their lengths, form separate TlCl₄ and NH₄ groups, and the shortest contact between those is H–Cl at 2.31 Å. Between atoms other than H it is N–Cl at 3.21 Å.", "Started from a learned potential's guess instead, DFT relaxes the crystal into another form, which isn't clearly lower.", "No moments survive from a start with parallel spins.", "The band gap is direct, at Γ."]}, "run_times": {"relaxation_and_ground_state": ["r²SCAN+rVV10 single point, 3 runs (20 atoms): from 5 s (16 k-points) to 12 s (32 k-points, spin-polarised) on 4 vCPUs (AMD EPYC), summing to 27 s.", "r²SCAN+rVV10 relaxation, 5 runs (20 atoms): from 8 s (128 k-points, 2 steps) to 12 s (32 k-points, 7 steps) on 16 vCPUs (AMD EPYC), summing to 49 s.", "r²SCAN+rVV10 single point with band energies (20 atoms, 32 k-points, bands at 34 k-points): 6 s on 16 vCPUs (AMD EPYC).", "r²SCAN+rVV10 single point with band energies (20 atoms, 32 k-points, bands at 3 k-points): 9 s on 4 vCPUs (AMD EPYC).", "r²SCAN+rVV10+SOC single point with band energies (20 atoms, 16 k-points, bands at 9 k-points): 9 s on 16 vCPUs (AMD EPYC).", "Together these used 19 vCPU-minutes."]}}